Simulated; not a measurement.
{"formula": "Tl3AsPo3", "space_group": "R3m", "property": "electric field gradients and quadrupole couplings", "method": {"name": "r²SCAN+rVV10", "program": "dft", "known_error": "In our tests on 74 crystals, 83 quadrupole couplings of various elements lay typically 10% from the measured ones, and within 25% four times in five, though small ones can be far off."}, "notes": ["The gradients are for atoms at rest. Vzz is the tensor's principal value of largest size. A coupling is the size of eQVzz/h, for the isotope's tabulated quadrupole moment Q (Stone, IAEA, INDC(NDS)-0833, 2021).", "Spin–orbit coupling is left out, which can move the gradients at and beside Tl and Po. In our tests it moved some heavy elements' by next to nothing, and Bi's in Bi₂Se₃ by over half.", "We haven't compared a gradient at Tl and Po with measurement, so the known error doesn't cover it.", "The remaining notes are on the crystal's structure and ground state.", "Nearly all the compounds of Po from which the hull is built are copies of like elements' compounds, so a missing competing phase is likelier than usual."], "caution": "Some of these results are doubtful; see the notes after them.", "values": {"sites": {"Tl": {"Vzz_1e21_V_per_m2": 8.91, "asymmetry": 0.42}, "As": {"Vzz_1e21_V_per_m2": -9.77, "asymmetry": 0.0, "Vzz_axis": "along c", "isotope": "75As", "quadrupole_coupling_size_MHz": 73.5, "highest_NQR_line_MHz": 36.8}, "Po": {"Vzz_1e21_V_per_m2": 115, "asymmetry": 0.01}}}, "structure": {"cell": {"a": 10.772, "c": 7.288}, "sites": [["Tl", "9b", 0.1307, 0.8693, 0], ["As", "3a", 0, 0, 0.644], ["Po", "9b", 0.1293, 0.8707, 0.4712]], "relaxed_in": "r²SCAN+rVV10", "starting_structure": "a guess, made by putting other elements into another crystal's structure, with its cell estimated from like compounds, by learned potentials and a fit to DFT's volumes"}, "ground_state": {"method": "r²SCAN+rVV10", "program": "dft", "energy_above_hull_meV_per_atom": 64, "magnetic_order": "none"}, "notes_on_the_results": {"notes": ["By Löwdin's projections, As's p orbital along the axis of Vzz holds 1.19 electrons, and the two across it 1.02 each on average. These counts move charge from anions to cations, so they compare only between sites with like neighbours, and to about 0.03 electron. In our tests an imbalance of under 0.2 electron followed the gradient poorly.", "At Tl and Po, a coarser mesh of k-points may change the gradient by up to a quarter, or by 0.04 × 10²¹ V/m² where it is small.", "The remaining notes are on the crystal's structure and ground state.", "The ground state's bands, in r²SCAN+rVV10, touch or overlap only slightly, and that functional can close a real gap.", "Spin–orbit coupling takes the ground state's density of states at the Fermi level from 0.04 to 0.07 per eV per atom."]}, "run_times": {"this_property": ["r²SCAN+rVV10 single point with electric field gradients, 2 runs (7 atoms): 11 s (756 k-points) and 15 s (12×12×12 k-mesh) on 16 vCPUs (AMD EPYC).", "r²SCAN+rVV10 single point (7 atoms, 448 k-points): 81 s on 4 vCPUs (Intel Xeon).", "Together these used 12 vCPU-minutes."]}}